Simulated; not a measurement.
{"formula": "AgAl(SeO4)2", "space_group": "P-3", "property": "spin–orbit splittings at the band edges", "method": {"name": "r²SCAN with spin–orbit coupling", "program": "dft", "known_error": "In our tests on 11 semiconductors with no atom heavier than tellurium, r²SCAN's split-off energies were typically 5% under the measured ones (in Carrier and Wei, arXiv:cond-mat/0403409), while its gaps are usually too narrow, and its spin splittings have had only one test against measurement (Sakano et al., arXiv:1205.3005)."}, "notes": ["The bands, and so the gap, were made self-consistent with spin–orbit coupling, with no atom moved.", "The crystal has an inversion, which with time reversal keeps every level twofold, so no band's spins are split.", "The remaining notes are on the crystal's structure and ground state.", "r²SCAN puts Cu's and Ag's filled d levels too high, so such a compound's gap is typically 0.8 to 1.5 eV too narrow, and can close."], "caution": "The crystal's structure or ground state is in some doubt; see the notes after the results.", "values": {"r²SCAN_gap_without_the_coupling_eV": 3.09, "r²SCAN_gap_with_the_coupling_eV": 2.93, "valence_top_at": "Γ", "conduction_bottom_at": "Γ", "valence_spin_splitting_meV": 0, "valence_spin_splitting_coefficient_α_eV_Å": 0, "conduction_spin_splitting_meV": 0, "conduction_spin_splitting_coefficient_α_eV_Å": 0}, "structure": {"cell": {"a": 4.87, "c": 7.321}, "sites": [["Ag", "1a", 0, 0, 0], ["Al", "1b", 0, 0, 0.5], ["Se", "2d", "1/3", "2/3", 0.2712], ["O", "2d", "1/3", "2/3", 0.0506], ["O", "6g", 0.0363, 0.3267, 0.3452]], "relaxed_in": "r²SCAN", "starting_structure": "a calculated one from the Alexandria database"}, "ground_state": {"method": "r²SCAN", "program": "dft", "energy_above_hull_meV_per_atom": 16, "magnetic_order": "none"}, "notes_on_the_results": {"notes": ["Without the coupling, neither edge is a threefold level that lies clear of the other bands, so no split-off energy is given.", "The remaining notes are on the crystal's structure and ground state.", "Another structure of this formula, one built by analogy with a form of TlAlSe₂O₈, in space group C2/m, lies 16 meV per atom below the crystal."]}, "run_times": {"this_property": ["r²SCAN+SOC single point with band energies (12 atoms, 72 k-points, with a search for the band edges over many further k-points): 9 s on 16 vCPUs (AMD EPYC)."]}}